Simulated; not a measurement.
{"formula": "MnCoIr6", "space_group": "P4/mmm", "property": "Mössbauer parameters", "of": {"nucleus": "193Ir"}, "method": {"name": "r²SCAN", "program": "our DFT code", "known_error": "These runs use our DFT code's usual PAW data, as the ground state did."}, "notes": ["The hyperfine field rests on the calculated magnetic order, leaves out its orbital and dipolar parts, which can be as large, and isn't given as a value. It has hardly been tested at this nucleus, and may be several times off.", "Spin–orbit coupling is left out, which can move the gradients at and beside Ir. In our tests it moved some heavy elements' by next to nothing, and Bi's in Bi₂Se₃ by over half.", "The gradients are those of the magnetic state, whose order, uneven filling of the orbitals or slight distortion can give a site a gradient or an asymmetry that the structure's symmetry forbids.", "The remaining notes are on the crystal's structure and ground state.", "r²SCAN puts the magnetic metals Cr, Fe and Co too low in energy beside many of their compounds, so one that has been made can seem unstable, most of all where that element is among its competing phases.", "r²SCAN can give a metal moments that are too large, or that the real one lacks, and can choose the wrong order."], "values": {"sites": {"Ir1": {"isomer_shift_mm_per_s": 0.45, "quadrupole_splitting_mm_per_s": -1.15, "Vzz_1e21_V_per_m2": -6.92, "asymmetry": 0.68, "Vzz_axis": "along c", "contact_hyperfine_field_T": null}, "Ir2": {"isomer_shift_mm_per_s": 0.48, "quadrupole_splitting_mm_per_s": -1.0, "Vzz_1e21_V_per_m2": -6.43, "asymmetry": 0.2, "Vzz_axis": "at right angles to c", "contact_hyperfine_field_T": null}}, "mean_isomer_shift_mm_per_s": 0.47}, "structure": {"cell": {"a": 5.383, "c": 3.793}, "sites": [["Mn", "1a", 0, 0, 0], ["Co", "1c", 0.5, 0.5, 0], ["Ir", "2f", 0, 0.5, 0], ["Ir", "4k", 0.2529, 0.2529, 0.5]], "relaxed_in": "r²SCAN", "starting_structure": "a calculated one from the Alexandria database"}, "ground_state": {"method": "r²SCAN", "program": "our DFT code", "energy_above_hull_meV_per_atom": 35, "magnetic_order": "ferrimagnetic"}, "repeats": [{"of": "a Mössbauer calculation", "report": ["Where the record gives no value, any figure that this repeat has for it isn't a value either.", "Mössbauer parameters of ¹⁹³Ir, by VASP in r²SCAN, for the crystal at rest. Every atom is held where it was in our DFT code's calculation of the quadrupole splitting.", "Ir1: quadrupole splitting −1.60 mm/s, from Vzz = −9.88 along c and η = 0.54.", "Ir2: quadrupole splitting −1.50 mm/s, from Vzz = −9.68 at right angles to c and η = 0.15.", "Vzz is in 10²¹ V/m², and the splitting is for Q = +751 mb.", "Spin–orbit coupling is left out, which can move the gradients at and beside Ir.", "By ABINIT in r²SCAN, with every atom held where it was in our DFT code's calculation, the isomer shift of ¹⁹³Ir is +0.41 mm/s at Ir1 and +0.43 mm/s at Ir2, with a mean of +0.42. ABINIT freezes the core electrons, so it has a straight-line calibration of its own, which misses 7 measured sites by 0.18 mm/s on average.", "ABINIT's shift is for our DFT code's structure, and comes from a line of its own, fitted to nearly the same measured crystals. The number of sites follows from the structure, which the repeat holds, so it isn't checked.", "In our repeats of about 150 crystals, VASP's gradients of over 10²¹ V/m² at Os to Hg differed in size from those of our DFT code by a median 19%, and were the larger four times in five."]}], "notes_on_the_results": {"notes": ["The parameters are for atoms at rest. Velocities are for the γ ray of 73 keV. The splitting has the sign of eQVzz, for the ground level's tabulated quadrupole moment Q of +751 mb (Stone, IAEA, INDC(NDS)-0833, 2021). A site's number counts its element's sites in the structure's order.", "At Ir1 the calculation gives a contact hyperfine field of +18.4 T, counted as positive along the crystal's net spin moment.", "At Ir2 the calculation gives a contact hyperfine field of +18.7 T, counted as positive along the crystal's net spin moment.", "By Löwdin's projections in our DFT code, Ir1's d orbitals hold 7.93 electrons, and dxy + dx²−y² − (dxz + dyz)/2 − dz² is +0.09, with z along the axis of Vzz; Ir2's d orbitals hold 7.93 electrons, and dxy + dx²−y² − (dxz + dyz)/2 − dz² is +0.09, with z along the axis of Vzz. These counts move charge from anions to cations, so they compare only between sites with like neighbours, and to about 0.03 electron. A positive imbalance makes Vzz more positive, but uneven p orbitals, which aren't counted, often outweigh it.", "The isomer shift is against Ir metal, from the density at the nucleus by a straight line that is fitted to the measured shifts of 7 sites. So few sites make the known error itself unsure, and five of them are complex ions, which we calculated in salts of our own choice."]}, "run_times": {"this_property": ["Our DFT code, r²SCAN single point with electric field gradients (8 atoms, 3,564 k-points, spin-polarised): 1.9 min on 16 vCPUs (Intel Xeon).", "Our DFT code, r²SCAN single point with electric field gradients on a coarser k-mesh as a check (8 atoms, 1,764 k-points, spin-polarised): 89 s on 4 vCPUs (Intel Xeon).", "Our DFT code, r²SCAN single point (8 atoms, 784 k-points, spin-polarised): 74 s on 4 vCPUs (AMD EPYC).", "Together these used 42 vCPU-minutes."]}}